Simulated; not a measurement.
{"formula": "Gd2Zn2SbAsO2", "space_group": "P4mm", "property": "Bader charges", "method": {"name": "r²SCAN, with Bader's analysis of the density", "program": "our DFT code", "known_error": "In our tests on over 100 crystals, our DFT code's and VASP's mean charges of an element differed by 0.01 e in the median, and by about 0.3 e at most, in perchlorates, where our DFT code's match a calculation with all the electrons."}, "notes": ["A Bader charge is not an oxidation state: in a salt it's usually smaller, and in an alloy it also counts how the atoms share the space.", "Our own script averages the atoms' charges, and gives any maximum of the density on a bond between two like atoms of a non-metal or metalloid to those atoms.", "The values leave out spin–orbit coupling.", "The remaining notes are on the crystal's structure and ground state.", "With spin–orbit coupling a gap in r²SCAN is usually too narrow, so it needn't be nearer the real one than the gap without.", "r²SCAN can choose the wrong magnetic order, or give one to a crystal that really has none."], "caution": "The crystal's structure or ground state is in some doubt; see the notes after the results.", "structure": {"cell": {"a": 4.032, "c": 9.197}, "sites": [["Gd", "1a", 0, 0, 0], ["Gd", "1b", 0.5, 0.5, 0.2382], ["Zn", "2c", 0.5, 0, 0.6411], ["Sb", "1a", 0, 0, 0.4474], ["As", "1b", 0.5, 0.5, 0.8118], ["O", "2c", 0.5, 0, 0.1196]], "relaxed_in": "r²SCAN", "starting_structure": "a calculated one from the Open Quantum Materials Database"}, "values": {"mean_charges_e": {"Gd": 2.04, "Zn": 0.43, "Sb": -1.0, "As": -1.19, "O": -1.38}, "mean_basin_volumes_Å3": {"Gd": 16.2, "Zn": 14.6, "Sb": 33.7, "As": 28.2, "O": 13.0}}, "ground_state": {"method": "r²SCAN", "program": "our DFT code", "energy_above_hull_meV_per_atom": 7, "magnetic_order": "ferrimagnetic", "kind_of_order_is_decided_in_this_method": false}, "notes_on_the_results": {"notes": ["The remaining notes are on the crystal's structure and ground state.", "The magnetic order is undecided, since the lowest states are too close to rank with confidence. Its opposed Gd moments are equal, as in an antiferromagnet, and it counts as ferrimagnetic only because no symmetry relates their sites.", "Without spin–orbit coupling, a narrow gap in r²SCAN of a compound of Sb, Te, Hg or Tl can be too wide as well as too narrow."]}, "run_times": {"this_property": ["Our DFT code, r²SCAN single point with Bader charges (8 atoms, 256 k-points, spin-polarised): 1.7 min on 4 vCPUs (Intel Xeon)."]}}